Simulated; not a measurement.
{"formula": "Ge2TeSe", "space_group": "R-3m", "property": "core-level binding energy in X-ray photoemission", "of": {"line": "Se 3d5/2"}, "method": {"name": "HSE06 without the valence electrons' spin–orbit coupling, with a core electron taken out of one atom in a supercell of 48 atoms, and the valence electrons relaxed (ΔSCF)", "program": "dft", "known_error": "In our tests without moments, this calculation in HSE06 put 15 measured lines of elements past Ti too low by 0.4 to 2.8 eV, so only differences between one element's crystals should be set against measurements."}, "notes": ["The hole leaves the supercell charged. The DFT code adds 0.03 eV for its periodic images, with the electrons' permittivity of 58.9 to 61.2 that it gives in r²SCAN.", "Counted from the valence band's top, an energy tells as much of that top as of the atom's charge, and a spectrum that is counted from the Fermi level would lie higher.", "If the valence band's top is mainly of the p states of Te, spin–orbit coupling would raise it, and the energy with it, by tenths of an eV.", "The energies are the calculation's own, with no measured line to set their scale. In the supercell, the DFT code's search for a lower state of the electrons was off. Satellites, vibrations and surfaces are left out.", "The remaining notes are on the crystal's structure and ground state.", "The ground state's two gaps alone don't show whether spin–orbit coupling has inverted the bands.", "With spin–orbit coupling a gap in r²SCAN is usually too narrow, unless the bands are inverted, so it needn't be nearer the real one than the gap without."], "caution": "The crystal's structure or ground state is in some doubt; see the notes after the results.", "values": {"binding_energy_from_the_valence_band_top_eV": 53.35, "counted_from": "the valence band's top"}, "structure": {"cell": {"a": 4.108, "c": 20.02}, "sites": [["Ge", "6c", 0, 0, 0.2447], ["Te", "3a", 0, 0, 0], ["Se", "3b", 0, 0, 0.5]], "relaxed_in": "r²SCAN", "starting_structure": "a calculated one from the Materials Project"}, "ground_state": {"method": "r²SCAN", "program": "dft", "energy_above_hull_meV_per_atom": 97, "magnetic_order": "none"}, "notes_on_the_results": {"notes": ["The same calculation in plain r²SCAN gives 54.50 eV. Part of that difference is the core's own, and alike in all of the element's crystals.", "The remaining notes are on the crystal's structure and ground state.", "In r²SCAN, a gap as narrow as this crystal's is often half the real one, or less."]}, "run_times": {"this_property": ["HSE06 single point (4 atoms, 96 k-points): 12 s on 16 vCPUs (AMD EPYC).", "r²SCAN DFPT permittivity and Born charges with their ground state (4 atoms, 392 k-points, 16,807-point k-mesh for the density and further k-points of its own for the field's response): 1.9 min on 16 vCPUs (AMD EPYC).", "pydefect, image-charge correction: 2 s on 4 vCPUs (AMD EPYC).", "HSE06 ΔSCF core-level binding energy from a ground state and a spin-polarised core-hole run (48 atoms, 8 k-points): 42 min on 32 vCPUs (Intel Xeon).", "r²SCAN single point (4 atoms, 96 k-points): 8 s on 4 vCPUs (AMD EPYC).", "r²SCAN ΔSCF core-level binding energy from a ground state and a spin-polarised core-hole run (48 atoms, 8 k-points): 2.3 min on 16 vCPUs (AMD EPYC).", "Together these used 23 vCPU-hours."]}}